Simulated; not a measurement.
{"material": "amorphous Ta₆₁Si₃₉ oxide", "family": "amorphous high-κ oxides", "design": {"base": "Ta", "second": "Si", "second_percent": 39, "third": null, "third_percent": 0, "fourth": null, "fourth_percent": 0, "nitrogen": 0}, "nominal_atomic_percent": {"O": 69.74, "Si": 11.8, "Ta": 18.46}, "method": "The learned potential PET-MAD-S 1.6 cooled 6 melts of about 98 atoms (starting temperature 4200 to 4500 K) at 93 to 99 K/ps, with its pressure corrected to DFT's, to 45% of their starting temperature, and then to 300 K in a few ps. r²SCAN+rVV10 then relaxed each glass's atoms and volume at 0 K. Springs kept the hot anions from pairing. So fast a quench leaves more disorder than a real glass has, and the composition may really crystallise or unmix. VASP then calculated the cells in r²SCAN+rVV10 at one k-point, without spin. A cell counts as relaxed if no force is over 0.15 eV/Å. A learned potential proposes how the ions follow a strain or a field, and directions in which it slides are pinned. That can leave one cell's modulus a fifth too high. The moduli are Voigt's averages, an upper bound. Neighbours are counted within 1.32 times the cation's usual distance to its three nearest anions, and their means are over the cations. The mean bond length averages each kind of bond's median. The formation energy is from the elements' crystals and molecules, whose runs had their own cutoff and k-meshes, with no correction. The electrons' responses are plain r²SCAN's. The spectrum is of independent electrons on a finer mesh, with the empty bands raised by HSE06's shift. Tauc's line is fitted where α is 30,000 to 200,000 per cm, and no gap is given where it ends well below the cells' lowest transitions. The index is at 633 nm, from ε∞ in a finite field, with that spectrum's dispersion.", "check_against_measurements": {"summary": "Against measurements on dense films and bulk glasses of oxides and oxynitrides, this method's mean error, and its root-mean-square error in a change, were: density 1% low and 5% (45 cases); Young's modulus 18% low and 21% (29 cases); index 1% high and 3% (34 cases); dielectric constant κ 3% low and 37% (76 cases); Tauc gap 13% low and 23% (31 cases, and 1 with no value). Over amorphous materials of all sorts, they were 1% high and 2% for 50 bond lengths, and 1% high and 13% for 53 coordination numbers. No formation energy or thermal conductivity was compared.", "properties": {"density": {"bar": "met", "least_change_taken_as_resolved": "12%"}, "Young's modulus": {"bar": "missed, with an error in a change of 21% (23% among films), against a bar of 11% and 64% for predicting no change", "least_change_taken_as_resolved": "26%"}, "refractive index": {"bar": "missed, with an error in a change of 4.1% among films, against a bar of 3.5% and 19% for predicting no change", "least_change_taken_as_resolved": "7%"}, "dielectric constant κ": {"bar": "missed, with an error in a change of 37% (45% among films), against a bar of 15% and 90% for predicting no change", "least_change_taken_as_resolved": "57%"}, "Tauc gap": {"bar": "missed, with an error in a change of 23%, against a bar of 9% and 39% for predicting no change", "least_change_taken_as_resolved": "26%"}, "mean bond length": {"bar": "missed, with an error in a change of 2.7% among films, against a bar of 2% and 22% for predicting no change", "least_change_taken_as_resolved": "4%"}, "mean coordination number": {"bar": "missed, with an error in a change of 13% (15% among films), against a bar of 10% and 69% for predicting no change", "least_change_taken_as_resolved": "17%"}}}, "density_g_per_cm3": {"mean": 5.426, "standard_error": 0.079, "cells": 6}, "youngs_modulus_gpa": {"mean": 77.921, "standard_error": 3.496, "cells": 6}, "refractive_index": {"mean": 1.84, "standard_error": 0.016, "cells": 4}, "static_dielectric_constant": {"mean": 10.201, "standard_error": 0.487, "cells": 4}, "tauc_gap_ev": {"mean": 4.934, "standard_error": 0.018, "cells": 4}, "mean_coordination": {"mean": 4.87, "standard_error": 0.03, "cells": 6}, "mean_bond_length_angstrom": {"mean": 1.834, "standard_error": 0.003, "cells": 6}, "formation_energy_ev_per_atom": {"mean": -2.99, "standard_error": 0.006, "cells": 6}, "reuss_lower_bound_on_youngs_modulus_gpa": 66.996, "neighbours": {"O": {"Si": {"number": 0.679, "median_distance_angstrom": 1.622}, "Ta": {"number": 1.434, "median_distance_angstrom": 1.935}}, "Si": {"O": {"number": 4.014, "median_distance_angstrom": 1.622}}, "Ta": {"O": {"number": 5.417, "median_distance_angstrom": 1.935}}}, "spectrum": {"note": "Near and below the gap it includes the defect states that so fast a quench leaves.", "photon_energy_ev": [3.9, 4.4, 4.9, 5.4, 5.9, 6.4, 6.9, 7.4, 7.9], "epsilon_2": [0.0, 0.001, 0.034, 0.446, 1.72, 3.165, 3.663, 3.486, 3.177]}, "notes_on_the_results": {"remarks": ["HSE06's highest filled and lowest empty levels at Γ, which may be a defect's, lie 5.25, 4.26, 4.78, 5.05 eV apart in the cells. It puts the six levels on each side of the gap 1.10 eV further apart, on average, than r²SCAN does.", "Tauc's line is fitted to the cells' mean r²SCAN spectrum of independent electrons, raised by that much, where α is 30,000 to 200,000 cm⁻¹. α first reaches 10,000 cm⁻¹ at 5.05 eV and 100,000 cm⁻¹ at 5.60 eV.", "The cells' own indices are 1.793, 1.852, 1.871, 1.842, and those cells' mean density is 5.392 g/cm³."]}, "run_times": ["melt and quench on the learned potential PET-MAD-S 1.6 (with VASP's single points, to correct its pressure), 6 runs (96 to 99 atoms): 4,635 to 9,447 s each on 4 vCPUs (AMD EPYC).", "r²SCAN+rVV10 relaxation in VASP, 6 runs (96 to 99 atoms): 277 to 2,237 s each on 16 vCPUs (AMD EPYC, Intel Xeon).", "r²SCAN response to a field in VASP, 4 runs (96 to 99 atoms): 1,302 to 2,199 s each on 16 vCPUs (AMD EPYC, Intel Xeon).", "r²SCAN+rVV10 force constants in VASP, 4 runs (96 to 99 atoms): 519 to 772 s each on 16 vCPUs (AMD EPYC, Intel Xeon).", "r²SCAN+rVV10 elastic constants in VASP, 6 runs (96 to 99 atoms): 860 to 1,251 s each on 16 vCPUs (AMD EPYC, Intel Xeon).", "HSE06 levels in VASP, 4 runs (96 to 99 atoms): 177 to 342 s each on 16 vCPUs (AMD EPYC, Intel Xeon).", "r²SCAN optical spectrum in VASP, 4 runs (96 to 99 atoms): 544 to 957 s each on 16 vCPUs (AMD EPYC, Intel Xeon).", "r²SCAN response to a field in VASP (again, by damped steps, as the Born charges had missed their sum rule), 2 runs (96 to 99 atoms): 2,467 to 2,967 s each on 16 vCPUs (Intel Xeon)."]}